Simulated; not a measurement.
{"formula": "Y2Pt3ZnSn4", "space_group": "P-4m2", "property": "orbital make-up of the electronic states", "method": {"name": "r²SCAN, with Löwdin's projections of the states", "program": "our DFT code", "known_error": "In our tests on 61 crystals, our DFT code and VASP agreed within 0.05 eV on a centre and 1 point on a share nine times in ten, but another choice of orbitals often changes a share by 10 to 60% of itself, and typically moves a centre by 0.1 eV, or by 0.3 for an early metal's d and 0.7 for a metal's p."}, "notes": ["Our DFT code projects the states on free atoms' orbitals, made orthogonal by Löwdin's method, and our own script averages over energy, so counts and shares are approximate.", "A shell's centre is the mean energy of the middle 80% of its filled states, over all its element's atoms, and its marks are the means around their 10% and 90% points. Its count includes its share of the bonds, so a formally empty shell has one too.", "In our tests against measurement (in arXiv:1505.05245 and arXiv:2007.11150), r²SCAN put the d states of Zn and Cd 1.6 to 3.2 eV too high.", "Energies are from the Fermi level, and states are counted down to −12 eV, or −17 for Y 4d, Zn 3d, Sn 5s and Sn 5p. A shell may have gaps between its marks, so its centre is a mean and needn't be a level. Weight in a distant band can pull a mark far out, and the centre too.", "Densities of states are of both spins, and are converged to about 5%, except beside narrow peaks and in dips. Those at the Fermi level are averaged over about 0.1 eV, so beside a steep edge they take in its tail.", "The rest of the states lies in shells that aren't named, such as most elements' outer s, or in no orbital, as between the atoms. Most metals' empty p shells aren't projected on, so their neighbours' counts and shares take in part of that weight.", "The d shell of Y is wide enough to take in part of the neighbours' states, so its weight in the filled states and at the Fermi level can be too high.", "These states are calculated without spin–orbit coupling, which would split Pt 5d and Sn 5p.", "The remaining notes are on the crystal's structure and ground state.", "r²SCAN puts grey tin, the reference for Sn, about 0.1 eV per atom too far below white tin, the metal (against the real difference in Mehl et al., arXiv:2010.07168). So a metal's formation energy can be about 0.1 eV too high for each Sn atom, as our fit to measured intermetallics also finds, with a wide scatter. That changes its energy above the hull only where elemental Sn is a competing phase."], "values": {"filled_shells": {"Y 4d": {"electrons_per_atom": 2.0, "centre_eV": -2.34, "lower_mark_eV": -6.9, "upper_mark_eV": -0.3}, "Pt 5d": {"electrons_per_atom": 9.1, "centre_eV": -3.69, "lower_mark_eV": -5.3, "upper_mark_eV": -1.9}, "Zn 3d": {"electrons_per_atom": 10.0, "centre_eV": -7.77, "lower_mark_eV": -8.1, "upper_mark_eV": -7.5}, "Sn 5s": {"electrons_per_atom": 1.4, "centre_eV": -8.23, "lower_mark_eV": -10.5, "upper_mark_eV": -2.9}, "Sn 5p": {"electrons_per_atom": 3.0, "centre_eV": -3.6, "lower_mark_eV": -7.1, "upper_mark_eV": -0.7}}, "states_at_the_fermi_level_per_eV_per_atom": 0.38, "mean_states_per_eV_per_atom_in_ranges_from_the_fermi_level": {"−1.5 to 0 eV": 0.49, "−0.3 to 0 eV": 0.39, "0 to 0.3 eV": 0.32, "0 to 1.5 eV": 0.28}, "shares_at_the_fermi_level_percent": {"Y 4d": 34, "Sn 5p": 33, "Pt 5d": 16, "Sn 5s": 6, "the rest": 11}, "states_at_the_fermi_level_per_eV_per_atom_of_its_element": {"Y 4d": 0.64, "Pt 5d": 0.21, "Zn 3d": 0.01, "Sn 5s": 0.059, "Sn 5p": 0.31}}, "structure": {"cell": {"a": 4.329, "c": 11.5}, "sites": [["Y", "2g", 0, 0.5, 0.2391], ["Pt", "1a", 0, 0, 0], ["Pt", "2g", 0, 0.5, 0.6392], ["Zn", "1b", 0.5, 0.5, 0], ["Sn", "1c", 0.5, 0.5, 0.5], ["Sn", "1d", 0, 0, 0.5], ["Sn", "2g", 0, 0.5, 0.8632]], "relaxed_in": "r²SCAN", "starting_structure": "a guess, made by putting other elements into a known structure and scaling its cell"}, "ground_state": {"method": "r²SCAN", "program": "our DFT code", "energy_above_hull_meV_per_atom": 115, "magnetic_order": "none"}, "notes_on_the_results": {"notes": ["Within 1.5 eV of the Fermi level the density of states, per eV and atom and averaged over about 0.1 eV, is highest (0.57) at −1.30 eV. Within 1.5 eV of the Fermi level it is lowest (0.23) at +1.40 eV."]}, "run_times": {"this_property": ["Our DFT code, r²SCAN single point with density of states (10 atoms, 192 k-points, 1,350-point k-mesh for the density of states): 30 s on 16 vCPUs (AMD EPYC)."]}}